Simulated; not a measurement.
{"formula": "RbF", "space_group": "Fm-3m", "property": "the optical frequencies, with the atoms that move in each", "method": {"name": "lattice dynamics at Γ, starting from the crystal as relaxed in r²SCAN+rVV10", "program": "our DFT code", "run_in": "r²SCAN+rVV10", "as_run": ["Our DFT code calculated the vibrations at Γ from displacements in r²SCAN+rVV10, for the relaxed crystal."], "in_general": "The harmonic frequencies at the zone centre of the primitive cell are calculated in the ground state's own method and magnetic order, for a metal or an insulator. They leave out the longitudinal shift, anharmonicity and the rest of the zone, so they can't show that a crystal is stable. Against 15 or more crystals' measurements, r²SCAN's and HSE06's highest frequency was typically 2 or 3% off, more if soft. Our DFT code gives the force constants, or VASP the forces on displaced atoms, from which our own scripts take them. The scripts impose the crystal's symmetry and the acoustic sum rule, and find the modes."}, "notes": ["Our DFT code calculated the vibrations at Γ from displacements in r²SCAN+rVV10, for the relaxed crystal."], "structure": {"cell": {"a": 5.588}, "sites": [["Rb", "4a", 0, 0, 0], ["F", "4b", 0.5, 0.5, 0.5]], "relaxed_in": "r²SCAN+rVV10", "starting_structure": "a measured one from the Crystallography Open Database"}, "values": {"lowest_optical_vibration_at_Γ_in_cm⁻¹": 168, "highest_vibration_at_Γ_without_the_longitudinal_shift_in_cm⁻¹": 168}, "notes_on_the_results": {"notes": ["Optical vibrations at Γ in cm⁻¹: 168 (×3). Its kinetic energy is 82% F and 18% Rb. In a polar crystal these are the transverse frequencies.", "Each element's frequency in cm⁻¹, if one of its atoms moved in every primitive cell, all in step, with the other atoms held, as a root mean square over sites and directions: Rb 72 and F 152. That leaves out the forces between an atom and its own copies, the nearest 4.0 Å away, so an atom that moved alone could be far faster. The root mean square of all the frequencies at Γ, with the three acoustic ones as zero, is 119 cm⁻¹."]}, "run_times": {"this_calculation": ["Our DFT code, r²SCAN+rVV10 finite-difference Γ-point phonons with their ground state (2 atoms, 6×6×6 k-mesh): 22 s on 4 vCPUs (Intel Xeon)."]}}